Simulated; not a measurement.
{"formula": "CuNpCl5", "space_group": "C2/c", "property": "magnetic ground state among collinear orders", "method": {"name": "r²SCAN+rVV10", "program": "dft", "known_error": "On compounds of Ce, Yb and the actinides in our tests, it told rightly whether a magnet has a net moment or is an antiferromagnet in 29 of 41, and gave moments to 30 of 43 that have no magnetic order."}, "notes": ["The moments are spins alone, and a site's is that within a sphere whose radius is about 0.4 of its atom's shortest bond.", "A label such as Cl2 counts that element's sites, in the structure's order.", "The values with spin–orbit coupling rest on a further run, with no atom moved and the spins started along c. All the others leave it out. A small change in an actinide's spin doesn't show that the coupling matters little.", "r²SCAN binds monovalent Cu in halides too weakly against divalent Cu and the metal, by 0.3 to 0.5 eV for each Cu atom in our tests against measurement. So it makes the real CuCl, CuBr and CuI unstable, and halides with less Cu too stable.", "A partly filled 5f shell has several states in r²SCAN, and a calculation can end in one that is up to 0.1 eV per atom above the lowest, with another gap and another ranking of the magnetic orders.", "The moments on neptunium are the spins alone, without the orbital moment, which opposes the spin and is usually as large or larger. The real moments on neptunium, and their order, may be quite different, or they may vanish.", "r²SCAN puts the filled 5f levels of neptunium too high and the empty ones too low, so the real gap may be much wider than r²SCAN's, as it was by 1.5 to 2 eV in our tests of three dioxides."], "caution": "Some of these results are doubtful; see the notes after them.", "structure": {"cell": {"a": 10.127, "b": 8.825, "c": 9.979, "beta": 118.06}, "sites": [["Cu", "4e", 0, 0.1464, 0.25], ["Np", "4c", 0.25, 0.25, 0], ["Cl", "4e", 0, 0.6656, 0.25], ["Cl", "8f", 0.1204, 0.3094, 0.1639], ["Cl", "8f", 0.1657, 0.0319, 0.4672]], "relaxed_in": "r²SCAN+rVV10", "starting_structure": "a calculated one from the Alexandria database"}, "values": {"magnetic_order": "ferromagnetic", "kind_of_order_is_decided_in_this_method": true, "net_moment_μB_per_formula_unit": 3.0, "magnetisation_T": 0.18, "site_moments_μB": {"Cu": -0.11, "Np": 2.95, "Cl2": -0.03}, "with_spin_orbit": {"sizes_of_spin_moments_μB": {"Np": 2.79}, "net_spin_moment_μB_per_formula_unit": 2.88}, "without_it_on_the_same_k_points": {"sizes_of_spin_moments_μB": {"Np": 2.95}, "net_spin_moment_μB_per_formula_unit": 3.0}, "list_of_orders": [{"order": "parallel spins", "energy_meV_per_magnetic_atom": 0}, {"order": "spins opposed in none of the Np–Np pairs at 5.17 Å, half at 6.66 Å and half at 6.72 Å", "energy_meV_per_magnetic_atom": 1.4}, {"order": "spins opposed in half of the Np–Np pairs at 5.17 Å, half at 6.66 Å and none at 6.72 Å", "energy_meV_per_magnetic_atom": 1.9}, {"order": "spins opposed in none of the Np–Np pairs at 5.17 Å, all at 6.66 Å and all at 6.72 Å", "energy_meV_per_magnetic_atom": 2.7}, {"order": "spins opposed in all of the Np–Np pairs at 5.17 Å, all at 6.66 Å and none at 6.72 Å", "energy_meV_per_magnetic_atom": 3.6}]}, "ground_state": {"method": "r²SCAN+rVV10", "program": "dft", "energy_above_hull_meV_per_atom": 72}, "notes_on_the_results": {"notes": ["By their coarse meshes of k-points, the list's energies can be several meV off.", "The pairs that Cl bridges at over 140° are Np–Cl–Np at 5.17 Å (148°).", "This is the lowest state found from 15 collinear starts. The list's distances and energies, per Np, are from rougher runs with fewer k-points, on the structure relaxed from parallel spins. With the full k-points, and relaxed only where that promised a gain, the best other state lies 1.4 meV per Np higher. The list leaves out further states, from +3.1 up."]}}